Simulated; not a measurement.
{"formula": "CaPd2Al2", "space_group": "I4/mmm", "property": "optical response and colour of a metal", "method": {"name": "r²SCAN", "program": "dft", "known_error": "In our tests on 21 metals, its reflectance near 633 nm missed the measured one by 4 percentage points in the median, but by 19 to 28 in copper, TiN and AuAl₂, and in an earlier test by 38 in VN."}, "notes": ["The spectrum is that of independent particles, without local fields or spin–orbit coupling. The free electrons' damping isn't calculated, but taken as 0.1 eV. The transitions between bands are smeared by 0.1 eV, and their lifetimes, which would smooth peaks and dips, are left out.", "A reflectance is a flat surface's at normal incidence, and the colour is that of its mirror reflection in daylight. They and ε are means over polarisations. The film is free-standing and has that mean ε, and the sunlight is AM1.5G. The sphere is far smaller than the wavelength, and a value for a range is a mean over photon energy.", "The lowest plasmon is taken as the first energy at which ε₁ rises through zero with an ε₂ under 2, or under 5 if that zero is sharp. The strongest peak of energy loss can lie far higher. Over 8 eV ε₁ often grazes zero, so the plasmon can be many eV wide, and another zero could have counted. Its energy hasn't been tested against measurement."], "caution": "The crystal's structure or ground state is in some doubt; see the notes after the results.", "values": {"unscreened_plasma_energy_of_free_electrons_eV": 5.89, "least_unscreened_plasma_energy_over_polarisations_eV": 4.02, "polarisation_of_plasmon_and_onset": "across c", "lowest_plasmon_eV": 11.73, "interband_onset_eV": null, "reflectance_percent": {"450 nm": 64, "550 nm": 83, "633 nm": 85, "650 nm": 85}, "permittivity_at_633_nm": {"ε1": -18, "ε2": 7.8}, "interband_ε2": {"0.5 eV": 84, "0.75 eV": 67, "1 eV": 43, "1.25 eV": 38, "1.5 eV": 19, "2 eV": 6.8, "3 eV": 4.0, "5 eV": 4.9}, "plasmonic_quality_−ε1/ε2_at_633_nm": 2.3, "colour_CIELAB": {"L*": 93, "a*": -4, "b*": 14, "C*": 14}, "sunlight_absorbed_by_an_opaque_piece_percent": 21, "daylight_through_a_10_nm_film_percent": 44, "width_of_hyperbolic_range_eV": 0.0, "absorption_of_a_small_sphere_in_water_um2_per_um3": {"400 to 700 nm": 36, "700 to 1350 nm": 2.1}, "mean_interband_ε2_from_800_to_2500_nm": 49}, "structure": {"cell": {"a": 4.1, "c": 11.268}, "sites": [["Ca", "2a", 0, 0, 0], ["Pd", "4e", 0, 0, 0.3787], ["Al", "4d", 0, 0.5, 0.25]], "relaxed_in": "r²SCAN", "starting_structure": "a calculated one from the Alexandria database"}, "ground_state": {"method": "r²SCAN", "program": "dft", "energy_above_hull_meV_per_atom": 53, "magnetic_order": "none"}, "notes_on_the_results": {"notes": ["The free electrons' plasma energy is 5.89 eV (6.6 across c and 4.0 along c). The plasmon is given for light polarised across c, where the crystal conducts best. That polarisation's ε₁ first rises through zero at 7.33 eV, but with an ε₂ of 2.5 that is too damped to count as a plasmon. With such a loss a zero counts only if its width is under a fifth of its energy, and this one's width is 4.77 eV. The lowest zero that is sharp, or has little loss, is the plasmon at 11.73 eV. By axis, the lowest plasmons are: none under 8 eV (a zero at 7.33 eV is too damped) across c and 7.34 eV (a zero at 0.97 eV is too damped) along c.", "Up to 8 eV, the mean ε₂ of the transitions between bands has a local peak of 6.2 at 3.6 eV. For light polarised across c, the ε₂ of the transitions between bands is already over 1 at 0.3 eV, the lowest energy that is looked at, so no onset is given. A clear window, in which it stays under 1 just above the plasmon, is looked for only where the plasmon lies under 5 eV.", "At 633 nm, depending on the polarisation, it reflects 86% across c and 81% along c, a contrast of 5 points.", "Between 0.5 and 5 eV, a small sphere of it in water absorbs with its most prominent peak at 2.80 eV, where its cross-section for each volume is 82 μm² per μm³ and ε is −3.6 + 3.1i for the polarisation that absorbs most. The sphere's plasmon needs ε₁ near −3.5 and a small ε₂.", "From 0.98 eV to 1.09 eV, ε₁ is negative for one polarisation and positive for another, and that is the widest of several such stretches. But to count as hyperbolic it has to be larger in size than ε₂ in both, and no such range is 0.05 eV wide. Within that stretch it comes nearest at 1.04 eV, where ε is −51 + 39i across c and 4.9 + 66i along c.", "The remaining notes are on the crystal's structure and ground state.", "Another structure of this formula, one from Alexandria in space group P4/nmm, lies 24 meV per atom below the crystal."]}, "run_times": {"this_property": ["r²SCAN single point with independent-particle optics (5 atoms, 800 k-points, 400-point k-mesh for the optics, 73 bands, k·p interpolation between the k-points): 52 s on 4 vCPUs (Intel Xeon)."]}}